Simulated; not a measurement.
{"formula": "BiBO3", "space_group": "P2/c", "property": "refractive index and optical absorption", "method": {"name": "r²SCAN with spin–orbit coupling, by independent particles, with the shift that would give HSE06's gap without the coupling, and without excitons, local fields or phonons", "program": "dft", "known_error": "In our tests it missed 15 measured gaps of compounds of Tl, Pb or Bi by 0.4 eV on average, mostly too low, and eight refractive indices were 4% too high."}, "notes": ["Each transition is smeared by 0.1 eV, which limits how well an onset is placed.", "Local fields, which are strong in a molecule or a molecular ion, would lower the index most along its bonds, and can halve the birefringence.", "The remaining notes are on the crystal's structure and ground state.", "With spin–orbit coupling a gap in r²SCAN is usually too narrow, so it needn't be nearer the real one than the gap without."], "caution": "The crystal's structure or ground state is in some doubt; see the notes after the results.", "values": {"refractive_index_at_long_wavelengths": 2.14, "electronic_permittivity": 4.57, "refractive_index_at_589_nm": 2.22, "refractive_index_at_589_nm_by_polarisation": {"at 3° from c": 2.15, "along b": 2.19, "nearly perpendicular to the bc plane": 2.33}, "birefringence_at_long_wavelengths": 0.148, "birefringence_at_589_nm": 0.178, "abbe_number": 17, "onset_of_direct_absorption_at_1_per_μm_eV": 3.39, "onset_above_band_gap_eV": 0.14, "onset_of_direct_absorption_at_10_per_μm_eV": 3.9, "direct_absorption_at_589_nm_per_μm": 0, "efficiency_of_an_ideal_solar_cell_0.5_μm_thick_by_direct_absorption_percent": 1.7}, "structure": {"cell": {"a": 4.425, "b": 4.861, "c": 6.262, "beta": 105.62}, "sites": [["Bi", "2e", 0, 0.2221, 0.25], ["B", "2f", 0.5, 0.7148, 0.25], ["O", "2f", 0.5, 0.4352, 0.25], ["O", "4g", 0.2374, 0.1416, 0.6313]], "relaxed_in": "r²SCAN", "starting_structure": "a calculated one from the Alexandria database"}, "ground_state": {"method": "r²SCAN", "program": "dft", "energy_above_hull_meV_per_atom": 24, "magnetic_order": "none"}, "notes_on_the_results": {"notes": ["Every transition is moved up by 0.71 eV, which without the coupling would make the least direct gap 4.02 eV, as in HSE06. The coupling narrows r²SCAN's least direct gap by 0.66 eV, to 2.66 eV, which the shift makes 3.36 eV. It narrows r²SCAN's band gap by 0.54 eV, and the same change turns the 3.79 eV in HSE06 into 3.25 eV.", "Some polarisation reaches 1 per μm at 3.36 eV, and at 3.55 eV all of them do, a spread of 0.19 eV. The first polarisation lies at 27° from a and the last at 40° from c, 87° apart.", "Up to 10 eV, the mean ε₂, smoothed by 0.1 eV, has peaks of 3.7 at 4.6 eV and 5.4 at 6.1 eV.", "Without the coupling, by the same functional and shift, absorption would reach 1 per μm at 4.10 eV, which is 0.31 eV above its band gap of 3.79 eV; the spread between polarisations would be 0.52 eV; the index at 589 nm would be 2.14; the Abbe number would be 24.6; a film's efficiency would be 0.0%.", "The remaining notes are on the crystal's structure and ground state.", "Another structure of this formula, a measured one (COD 7209481) in space group P2_1/c, lies 24 meV per atom below the crystal.", "Without spin–orbit coupling, a wide gap in r²SCAN of an oxide of Bi is typically within about 10% of the measured edge of absorption."]}, "run_times": {"this_property": ["r²SCAN single point (10 atoms, 72 k-points): 5 s on 4 vCPUs (AMD EPYC).", "HSE06 single point with band energies (10 atoms, 40 k-points, bands at 4 k-points): 8 s on 16 vCPUs (AMD EPYC).", "r²SCAN+SOC single point with band energies (10 atoms, 72 k-points, with a search for the band edges over many further k-points): 9 s on 16 vCPUs (AMD EPYC).", "r²SCAN+SOC single point with independent-particle optics (10 atoms, 200 k-points, 5,400-point k-mesh for the optics, 132 bands): 7.0 min on 16 vCPUs (AMD EPYC).", "r²SCAN single point with independent-particle optics (10 atoms, 200 k-points, 5,400-point k-mesh for the optics, 66 bands): 55 s on 16 vCPUs (AMD EPYC).", "r²SCAN single point with independent-particle optics (10 atoms, 144 k-points, 72-point k-mesh for the optics, 66 bands, k·p interpolation between the k-points): 25 s on 4 vCPUs (AMD EPYC).", "Together these used 2.2 vCPU-hours."]}}